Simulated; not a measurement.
{"film": "amorphous Y₂O₃", "guest": "Ga", "method": "Plane-wave PAW DFT in our DFT code, at Γ, in fixed periodic cells with one added atom of the guest. Many starts were proposed by a learned potential, and r²SCAN found every structure here, with a cutoff of 330 eV, coarse grids and a held total spin. Energies are single points at those structures, with a free spin and the program's search for lower electronic states, in r²SCAN, r²SCAN+rVV10 and PBEsol at 570 eV, and in HSE06 and DD-PBE0 at 510 eV. (The cutoffs are smooth, and the program's warnings quote their upper ends, 10% higher.) Another method may prefer another site, spin or path than r²SCAN's. DD-PBE0 is PBE0 with 1/ε∞ of exact exchange, here 0.26. A full shell with a wide gap was tested for a magnetic state only in r²SCAN. There is no spin–orbit coupling, and no thermal or zero-point term. A cell's highest filled and lowest empty Kohn–Sham levels are given where they lie at the guest, shifted for its images, which can put them outside the gap.", "cells": "The film is modelled by 6 periodic cells, with no surface, which were chosen from 12 for a low energy and a wide gap. First the learned potential PET-MAD-S 1.6 quenched them from the melt at a median rate of about 600 K/ps, with springs to keep hot anions from pairing. r²SCAN, in an earlier build of our DFT code, then aged each by keeping whichever of over 100 local disturbances lowered it, and r²SCAN+rVV10 relaxed it to zero stress. This record uses 2 of them.", "check_against_measurements": "We found no measured energy of solution or charge level to check these against. Ten ions' bonds in silica, two silicate glasses and As₂Se₃ were a mean of 3.7% from those in X-ray absorption, and mostly too long, which missed our mark of 3%. The measured ions have compensating charges nearby, which these lack, and six are in a glass of another composition.", "known_errors": "Cells scatter by a median 0.14 eV, and in 10 trials another seed's first search moved the stablest energy by a mean of 0.15 eV (each about 6% of a typical one), and at worst by 0.65 eV. In cells four times as large, 9 energies at charge +1 moved by a mean of 0.02 eV (about 1%), 16 at +2 by 0.10 eV (2%), and 10 at higher charges by 0.25 eV (5%), and at worst by 0.53 eV. About a tenth of charged sites have a potential that is centred away from the guest, and can be further off. VASP's r²SCAN, at the same structures, differed from 21 energies of solution by a mean of 0.04 eV (1.5%). A search twice as hard found a site over 0.1 eV lower for 16 of 81 charges, and ended that much higher for 3. Real films have rarer and deeper sites, and other defects, than a few small cells do, and their density may differ.", "film_alone": {"atoms_in_a_cell": {"O": 63, "Y": 42}, "density_g_per_cm3": 5.17, "r²SCAN_permittivity_at_Γ_as_a_median_of_three_cells": {"static": 17.87, "optical": 3.85}, "gap_at_Γ_eV": {"r²SCAN": 4.31, "r²SCAN+rVV10": 4.23, "PBEsol": 3.71, "HSE06": 5.28, "DD-PBE0": 6.1}}, "definitions": "An energy of solution is that of moving one atom from its own crystal (orthorhombic (α) Ga, relaxed in each semilocal method on a dense mesh), or from the vacuum, to the lowest site found in a cell. Any electrons go to or from the middle of that method's gap. A real contact sets another Fermi level, and each eV higher adds the charge × 1 eV, so a negative energy needn't mean that the metal dissolves. A charge is the whole cell's, and needn't be the guest's oxidation state. Its images are corrected by Kumagai and Oba's scheme. Charges from 0 to +3 were tried. A learned potential relaxed over 100 starts in a cell, in its voids and its bonds, and at each charge r²SCAN relaxed the lowest few and some others. In cell 1 r²SCAN also started from low sites found there for Ir, Pt and In. In cell 2 r²SCAN also started from low sites found there for Rh, Ni and Ru. The guest replaces no atom, so a slow reaction with the film could end lower. A charge has values only if r²SCAN leaves no loose electron, hole or spin in the film in at least half of the cells, though the film's own bonds may take up or give a pair of electrons. A level under 0 or over the gap lies in a band. Two of the film's atoms count as bonded up to 0.33 Å over their covalent radii's sum, unless both are Si, Ge, B or P and they share two or more N, O or C neighbours. A bond is listed as broken or made only if their distance also changes by over 0.5 Å, and a metal's contacts with metals, Si or Ge aren't listed.", "references'_moments_μB": {"the_free_atom": 1.0}, "methods_agree_on": {"the_sign_from_its_crystal": true, "the_sign_from_the_free_atom": true}, "doubts": ["Some of these results are doubtful; see the notes after them."], "notes_on_the_results": {"doubts": ["At charge 0 in cell 1, the film ends 0.14 eV lower in r²SCAN once the guest is taken out again, and that gain isn't counted.", "At charge 0 in cell 2, the film ends 0.11 eV lower in r²SCAN once the guest is taken out again, and that gain isn't counted.", "At charge +1 in cell 2, the film ends 0.11 eV lower in r²SCAN once the guest is taken out again, and that gain isn't counted."]}, "run_times": ["the guest's starting places, by geometry alone, 2 runs: 14 s each on 4 vCPUs (Intel Xeon).", "relaxations with a learned potential, and not DFT, 16 runs (106 atoms): 6 to 18 s each on one shared H100.", "relaxations at each charge, in r²SCAN at the searches' cutoff, in our DFT code, 2 runs (106 atoms): 2,827 to 2,880 s each on 8 vCPUs (AMD EPYC, Intel Xeon).", "relaxations at each charge, in r²SCAN at the searches' cutoff, in our DFT code, 10 runs (106 atoms): 316 to 1,759 s each on 4 vCPUs (AMD EPYC 9755).", "single points in r²SCAN, then r²SCAN+rVV10, then PBEsol, with the search for lower states, in our DFT code, 10 runs (105 to 106 atoms): 119 to 302 s each on 8 vCPUs (AMD EPYC, AMD EPYC 9755).", "single points in HSE06, then DD-PBE0, with the search for lower states, in our DFT code, 2 runs (105 atoms): 14 to 20 s each on one H200.", "relaxations of the film with the guest taken out, in r²SCAN at the searches' cutoff, in our DFT code, 2 runs (105 atoms): 394 to 569 s each on 4 vCPUs (AMD EPYC 9755).", "single points in r²SCAN, with the search for lower states, in our DFT code, 2 runs (105 atoms): 310 to 327 s each on 8 vCPUs (AMD EPYC 9755).", "single points in HSE06, then DD-PBE0, with the search for lower states, in our DFT code, 8 runs (106 atoms): 15 to 48 s each on one H100.", "the free atom in r²SCAN, in our DFT code (1 atoms): 166 s on 8 vCPUs (AMD EPYC).", "the free atom in r²SCAN+rVV10, in our DFT code (1 atoms): 173 s on 8 vCPUs (AMD EPYC).", "the free atom in PBEsol, in our DFT code (1 atoms): 154 s on 8 vCPUs (AMD EPYC).", "the free atom in HSE06, in our DFT code (1 atoms): 164 s on 8 vCPUs (AMD EPYC).", "the free atom in DD-PBE0, in our DFT code (1 atoms): 597 s on 8 vCPUs (Intel Xeon).", "the guest's own crystal, relaxed in r²SCAN, in our DFT code (4 atoms): 36 s on 8 vCPUs (AMD EPYC).", "the guest's own crystal, relaxed in r²SCAN+rVV10, in our DFT code (4 atoms): 31 s on 8 vCPUs (AMD EPYC).", "the guest's own crystal, relaxed in PBEsol, in our DFT code (4 atoms): 22 s on 8 vCPUs (AMD EPYC)."]}